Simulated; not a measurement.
{"formula": "TmIn3", "space_group": "Pm-3m", "property": "relaxed structure and ground state", "method": {"name": "PBE0", "program": "our DFT code", "in_general": "The crystal is relaxed with density functional theory in our DFT code, a plane-wave PAW code, using PBE0, a hybrid functional with a quarter of exact exchange, with spin. DFT starts from a learned potential's guess (PET-MAD or PET-OMat) where that lies near the starting structure, and from the starting structure too where the guess goes far. A few collinear magnetic orders are tried wherever a moment survives, and the relaxation keeps the starting symmetry unless such an order lowers it. All this is at 0 K, for perfectly ordered crystals, without zero-point energy, spin–orbit coupling, a Hubbard U or long-range dispersion forces. Here r²SCAN relaxes each crystal first and searches its magnetic orders. PBE0 then relaxes it again on a coarser k-mesh, and its energy is corrected to the usual mesh by the change that r²SCAN shows between the two. In HSE06, where we tested it, that leaves an error of about 2 meV per atom in an insulator, and up to 20 in a metal. Where both functionals give a crystal no moments and a gap of over 0.15 eV, and r²SCAN shows that the coarser mesh displaces its structure, that is corrected in the same way.", "caveats": ["Holding 4f in the core can leave false steps in formation energy against La and Lu, which keep it in the valence. We haven't measured them in PBE0. A frozen 4f shell overstates the lanthanides' contraction. In our r²SCAN tests against measured cells, insulators' volumes were typically 2% too large with Pr or Nd and 1 to 2% too small with Dy to Tm, against 0.5% too large with Y, La or Lu.", "Our PAW files hold the 4f electrons of Tm in the core, as those of a trivalent ion, so its 4f moments and levels are left out unless a method treats that shell by name."]}, "notes": ["Tm is calculated as trivalent, with its 4f electrons held in the core, so their moment and levels are left out. Its PAW file is pslibrary's, regenerated by Quantum ESPRESSO 7.5's atomic code with an added f projector that was set by agreement with VASP.", "Holding 4f in the core can leave false steps in formation energy against La and Lu, which keep it in the valence. We haven't measured them in PBE0. A frozen 4f shell overstates the lanthanides' contraction. In our r²SCAN tests against measured cells, insulators' volumes were typically 2% too large with Pr or Nd and 1 to 2% too small with Dy to Tm, against 0.5% too large with Y, La or Lu.", "PBE0 began from r²SCAN's result, and ran on a coarser k-mesh. Its energy is corrected to the usual mesh by the change that r²SCAN shows between the two, which in a metal leaves it uncertain by 5 to 20 meV per atom."], "values": {"volume_Å3_per_atom": 24.09, "density_g_per_cm3": 8.85, "band_gap_eV": 0.0, "magnetic_order_without_4f_moments": "none"}, "structure": {"cell": {"a": 4.584}, "sites": [["Tm", "1a", 0, 0, 0], ["In", "3c", 0, 0.5, 0.5]], "relaxed_in": "PBE0", "starting_structure": "a measured one from the Crystallography Open Database", "before_relaxation": {"space_group": "Pm-3m", "cell": {"a": 4.549}, "sites": [["Tm", "1a", 0, 0, 0], ["In", "3c", 0, 0.5, 0.5]]}}, "measured": ["Measured at an unlisted temperature: a = 4.549 Å (Yatsenko et al., Journal of the Less-Common Metals 90, 95, 1983; COD 1539395). The relaxed volume is 2.3% larger."], "notes_on_the_results": {"notes": ["Relaxed TmIn₃: space group Pm-3m, 4 atoms in the primitive cell, 24.09 Å³ per atom, 8.85 g/cm³", "Neighbours: Tm has 12 In at 3.24 Å [cuboctahedron]. In has 4 Tm at 3.24 Å and 8 In at 3.24 Å [cuboctahedron].", "Formation energy: −0.457 eV per atom, from hcp Tm (space group P6_3/mmc, with weak antiferromagnetic 5d moments in PBE0) and tetragonal In (space group I4/mmm).", "Magnetism: no moments. Tm's 4f moment is left out, since its 4f electrons are held in the core. No lower state with moments came from a search in r²SCAN.", "r²SCAN had relaxed the crystal to 23.93 Å³ per atom.", "Band gap (PBE0): none, so it is a metal."]}, "run_times": {"this_calculation": ["Our DFT code, r²SCAN single point, 10 runs: from 4 s (4 atoms, 5×5×5 k-mesh, spin-polarised) to 12 s (8 atoms, 250 k-points, spin-polarised, light settings) on 4 vCPUs (Intel Xeon), summing to 78 s.", "Our DFT code, r²SCAN relaxation (4 atoms, 500 k-points, 5 steps): 9 s on 4 vCPUs (Intel Xeon).", "Our DFT code, r²SCAN relaxation (4 atoms, 2,916 k-points, 4 steps): 4 s on 16 vCPUs (AMD EPYC).", "Our DFT code, PBE0 relaxation (4 atoms, 256 k-points, 4 steps): 1.7 min on 16 vCPUs (Intel Xeon).", "Together these used 34 vCPU-minutes."]}}